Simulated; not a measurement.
{"formula": "ZnTe", "space_group": "Cmcm", "property": "phonon spectrum", "method": {"name": "harmonic phonons by finite displacements in r²SCAN+rVV10", "program": "Our DFT code for the forces and phonopy 4.13 for the interpolation, with our own scripts for the force constants and sums", "known_error": "In our tests of r²SCAN, 11 of 136 crystals with a measured structure had an imaginary mode, and in 7 crystals whose lowest mode was at 20i to 73i cm⁻¹, VASP's lay within 9 cm⁻¹ of it."}, "notes": ["The force constants are from frozen waves at 6 distinct wavevectors, on a superlattice that is at least 8 Å across.", "The electrons are smeared by 0.15 eV, which weakens any anomaly that comes from the Fermi surface.", "The zone's boundary is listed only where a wave doubles the cell.", "In a metal an imaginary mode can depend on the functional: in our test on a compound without moments, one of about 70i cm⁻¹ in r²SCAN was a real 75 in PBEsol.", "The k-points can move a metal's low modes far: in our tests a denser mesh raised one by half in one metal, and made a large imaginary one real in another.", "The dispersion's lines are in the reciprocal axes of the conventional cell, and run from Γ up to the wave that doubles the primitive cell. A point with * is interpolated, which is least sure for the lowest branches, and can make a real mode imaginary. On a superlattice under 10 Å across, a low mode with * can be off by half or more, as one was in our test of HfVGe.", "A negative frequency is an imaginary one.", "Wavevectors q are in the reciprocal axes of the conventional cell. After ≡ comes the shortest equivalent one.", "The values leave out spin–orbit coupling."], "caution": "Some of these results are doubtful; see the notes after them.", "values": {"has_imaginary_modes": true, "most_imaginary_frequency_cm-1": -78, "most_imaginary_at": "q = (1/2, 1/2, 1/2)", "highest_frequency_cm-1": 165, "optical_frequencies_at_gamma_cm-1": [61, 64, 65, 69, 120, 130, 142, 148, 151], "frequencies_at_zone_boundary_cm-1": {"q = (1/2, 1/2, 1/2)": [-78, -78, 54, 54, 97, 97, 129, 129, 136, 136, 165, 165], "q = (0, 0, 1/2)": [40, 40, 54, 54, 88, 88, 101, 101, 129, 129, 157, 157], "q = (1, 0, 0) ≡ (0, 1, 0)": [41, 48, 48, 65, 66, 94, 95, 101, 120, 152, 152, 154], "q = (1/2, 1/2, 0)": [46, 47, 69, 72, 92, 103, 107, 108, 131, 132, 150, 161], "q = (1, 0, 1/2)": [62, 62, 78, 78, 86, 86, 98, 98, 138, 138, 158, 158]}, "dispersion_cm-1": {"(ζ, 0, 0)": {"ζ = 0": [0, 0, 0, 61, 64, 65, 69, 120, 130, 142, 148, 151], "ζ = 1/4*": [22, 32, 60, 69, 70, 75, 90, 125, 126, 135, 150, 154], "ζ = 1/2*": [45, 46, 70, 85, 89, 103, 105, 112, 128, 128, 153, 158], "ζ = 3/4*": [48, 57, 60, 76, 91, 97, 98, 98, 124, 141, 154, 156], "ζ = 1": [41, 48, 48, 65, 66, 94, 95, 101, 120, 152, 152, 154]}, "(0, ζ, 0)": {"ζ = 0": [0, 0, 0, 61, 64, 65, 69, 120, 130, 142, 148, 151], "ζ = 1/4*": [15, 18, 31, 62, 63, 68, 73, 119, 127, 143, 147, 152], "ζ = 1/2*": [29, 32, 53, 60, 64, 78, 80, 118, 119, 147, 148, 154], "ζ = 3/4*": [39, 40, 55, 62, 65, 89, 90, 107, 120, 150, 151, 155], "ζ = 1": [41, 48, 48, 65, 66, 94, 95, 101, 120, 152, 152, 154]}, "(0, 0, ζ)": {"ζ = 0": [0, 0, 0, 61, 64, 65, 69, 120, 130, 142, 148, 151], "ζ = 1/8*": [11, 18, 21, 61, 65, 71, 75, 120, 127, 141, 148, 152], "ζ = 1/4*": [23, 34, 37, 61, 67, 84, 86, 119, 122, 138, 151, 154], "ζ = 3/8*": [33, 43, 46, 59, 75, 93, 95, 108, 125, 134, 155, 156], "ζ = 1/2": [40, 40, 54, 54, 88, 88, 101, 101, 129, 129, 157, 157]}}, "density_of_states": {"bin_width_cm-1": 10, "percent_of_modes": [0, 1, 2, 3, 5, 6, 9, 6, 8, 10, 4, 4, 8, 10, 4, 13, 3], "percent_imaginary": 5.6}, "mean_frequency_cm-1": null, "zero_point_energy_meV_per_atom": null, "vibrational_entropy_J_per_K_mol_atoms": null, "isochoric_heat_capacity_J_per_K_mol_atoms": null}, "measured": ["Measured on ZnTe (F-43m): highest zone-centre phonon 176.8 cm⁻¹ (inelastic neutron scattering at room temperature).", "Measured on ZnTe (zinc blende, F-43m): highest zone-centre phonon 177 cm⁻¹ (single crystal, 300 K, off-resonance Raman)."], "structure": {"cell": {"a": 5.451, "b": 6.572, "c": 5.425}, "sites": [["Zn", "4c", 0, 0.1385, 0.25], ["Te", "4c", 0, 0.7305, 0.25]], "relaxed_in": "r²SCAN+rVV10", "starting_structure": "a calculated one from the Materials Project"}, "ground_state": {"method": "r²SCAN+rVV10", "program": "our DFT code", "energy_above_hull_meV_per_atom": 271, "magnetic_order": "none"}, "notes_on_the_results": {"notes": ["The imaginary modes weren't calculated again with more k-points, although too few can make one where the bands are steep.", "There are imaginary modes at 1 of the 6 wavevectors that were calculated. The lowest calculated mode is 78i cm⁻¹ at q = (1/2, 1/2, 1/2). It has 99% of its kinetic energy on Te. Te moves furthest. So the crystal, as calculated, would distort at 0 K, unless zero-point motion prevents it. Heat can make such a structure stable, which harmonic phonons can't show.", "The sums over the modes don't count as values, since they need every mode to be real. With every imaginary mode, which is 5.6% of all, taken as a real one of the same size, the sums over the zone give a mean frequency of 98 cm⁻¹, a zero-point energy of 18.3 meV per atom, and at 298 K an entropy of 46.7 and a heat capacity of 24.4 J/(K·mol of atoms).", "The remaining notes are on the crystal's structure and ground state.", "Started from a learned potential's guess instead, DFT relaxes the crystal into another form, with space group P6_3/mmc and 29.08 Å³ per atom, which is 43 meV per atom lower.", "The crystal lies 271 meV per atom above another structure of this formula, a measured one (COD 1540181) in space group F-43m."]}, "run_times": {"this_property": ["Our DFT code, r²SCAN+rVV10 single point (4 atoms, 1,536 k-points): 25 s on 4 vCPUs (AMD EPYC).", "Our DFT code, r²SCAN+rVV10 single point, 20 runs: from 22 s (4 atoms, 1,536 k-points) to 53 s (8 atoms, 768 k-points) on 16 vCPUs (AMD EPYC), summing to 13 min.", "phonopy, phonon spectrum and thermal properties from given force constants (4 atoms): 1 s on 4 vCPUs (Intel Xeon).", "phonopy, phonon density of states from given force constants (4 atoms): 1 s on 4 vCPUs (Intel Xeon).", "phonopy, phonon dispersion from given force constants (4 atoms): 1 s on 4 vCPUs (Intel Xeon).", "Together these used 3.6 vCPU-hours."]}}